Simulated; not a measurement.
{"formula": "PbCdOS", "space_group": "P6_3mc", "property": "relaxed structure and formation energy", "method": {"name": "r²SCAN", "program": "dft", "known_error": "On layered and molecular crystals in our tests, it missed measured formation enthalpies by 0.09 eV per atom on average, and without dispersion forces made volumes 4% too large. Its competing phases and elements may have used any of our builds. Put on one zero, their energies agreed within 0.13 meV per atom in nine of ten, but about one magnetic run in fifty ended in another state."}, "notes": ["A learned potential took the relaxation's first steps, and DFT finished it. No distortion of lower symmetry was looked for, except any that an order of spins or orbitals brings, so the crystal may be unstable against one.", "The values with spin–orbit coupling rest on a further run, with no atom moved. All the others leave it out. In our tests on four compounds of Pb, formation energies lay 0.12 eV per atom below measured enthalpies on average without the coupling, and 0.03 below with it.", "The hull is built from a list of measured and predicted phases of these elements, in the same method. Most of those were relaxed by a learned potential and then loosely by DFT, which in a few left the potential's cell as it was.", "Without spin–orbit coupling, which lowers free atoms of Tl, Pb, Bi and Po, the cohesive energy is too high.", "Our list of phases has no other structure of this formula, so none was compared.", "The gap of an oxide of Zn, Cd, In or tetravalent Sn in r²SCAN is often half the real one.", "With spin–orbit coupling a gap in r²SCAN is usually too narrow, so it needn't be nearer the real one than the gap without."], "values": {"formation_energy_eV_per_atom": -0.938, "energy_above_hull_meV_per_atom": 91, "cohesive_energy_eV_per_atom": 3.36, "band_gap_eV": 2.2, "gap_is_direct": false, "least_direct_gap_eV": 2.31, "density_g_per_cm3": 7.02, "volume_Å3_per_atom": 21.75, "magnetic_order": "none", "formation_energy_with_spin_orbit_eV_per_atom": -0.866, "band_gap_with_spin_orbit_eV": 1.95, "least_direct_gap_with_spin_orbit_eV": 2.15, "dimensions_of_bonding": 2, "is_polar": true, "nearest_neighbours_Å": {"Cd–O": 2.16, "Pb–O": 2.44, "Cd–S": 2.53}, "neighbours": {"Pb": "3 O at 2.44 Å and 3 S at 3.24 Å", "Cd": "1 O at 2.16 Å and 3 S at 2.53 Å [CdOS₃ tetrahedron, angles 103 to 115°]", "O": "1 Cd at 2.16 Å and 3 Pb at 2.44 Å", "S": "3 Cd at 2.53 Å and 3 Pb at 3.24 Å"}, "shortest_distances_of_other_pairs_Å": {"Pb–Cd": 3.79, "Pb–Pb": 3.96, "Cd–Cd": 3.96}, "lowest_mixture_of_other_formulas": [{"formula": "CdS", "space_group": "P6_3mc", "share_of_atoms": 0.5, "formation_energy_eV_per_atom": -0.81, "structure_is_from": "the Materials Project"}, {"formula": "PbO", "space_group": "P4/nmm", "share_of_atoms": 0.5, "formation_energy_eV_per_atom": -1.248, "structure_is_from": "the Materials Project"}], "energy_above_that_mixture_meV_per_atom": 91}, "structure": {"cell": {"a": 3.962, "c": 12.798}, "sites": [["Pb", "2b", "1/3", "2/3", 0], ["Cd", "2a", 0, 0, 0.2358], ["O", "2a", 0, 0, 0.067], ["S", "2b", "1/3", "2/3", 0.3209]], "relaxed_in": "r²SCAN", "before_relaxation": {"source": "a calculated one from the Open Quantum Materials Database", "space_group": "P6_3mc", "cell": {"a": 3.97, "c": 12.795}, "sites": [["Pb", "2b", "1/3", "2/3", 0], ["Cd", "2a", 0, 0, 0.2379], ["O", "2a", 0, 0, 0.0674], ["S", "2b", "1/3", "2/3", 0.3243]]}}, "notes_on_the_results": {"notes": ["Through its 3 O and 3 S, Pb shares edges with 6 Pb and 3 Cd, and corners with 6 Cd. Through its 1 O and 3 S, Cd shares edges with 3 Pb, and corners with 6 Pb and 6 Cd (Cd–S–Cd 103°).", "The strongest bonds, judged by their lengths, form layers, and the shortest contact between those is Pb–S at 3.24 Å. The longer bonds between the layers would make it count as three-dimensional if all were about 0.1 Å shorter, so calling it layered says little about how firmly the layers hold.", "The formation energy is relative to fcc Pb, hcp Cd, O₂ molecules and orthorhombic S₈.", "No moments survive from a start with parallel spins.", "The band gap is indirect, from a point near k = (0.25, 0.25, 0) to Γ. The least direct gap lies at Γ. Here k is in the reciprocal axes of the conventional cell."]}, "run_times": {"relaxation_and_ground_state": ["The learned potential PET-MAD, first guess at the structure, which DFT may not use (8 atoms): 11 s on 4 vCPUs (AMD EPYC).", "r²SCAN single point, 2 runs (8 atoms): 8 s (50 k-points) and 20 s (72 k-points, spin-polarised) on 4 vCPUs (Intel Xeon).", "r²SCAN relaxation, 2 runs (8 atoms): 15 s (72 k-points, 6 steps) and 16 s (300 k-points, 3 steps) on 4 vCPUs (Intel Xeon).", "r²SCAN single point with band energies, 3 runs (8 atoms, 72 k-points): from 10 s (bands at 8 k-points) to 15 s (bands at 64 k-points) on 4 vCPUs (Intel Xeon), summing to 36 s.", "r²SCAN+SOC single point with band energies (8 atoms, 50 k-points, bands at 9 k-points): 19 s on 4 vCPUs (Intel Xeon).", "r²SCAN+SOC single point with band energies (8 atoms, 50 k-points, with a search for the band edges over many further k-points): 11 s on 16 vCPUs (Intel Xeon).", "Together these used 11 vCPU-minutes."]}}